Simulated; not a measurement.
{"formula": "WMnFe4", "space_group": "F-43m", "property": "magnetocrystalline anisotropy and orbital moments", "method": {"name": "r²SCAN with spin–orbit coupling, by second variation with a local stand-in for r²SCAN's exchange–correlation kernel in the spins' response", "program": "dft", "known_error": "We haven't tested its orbital moments against measurements."}, "notes": ["Orbital moments are means over a site's atoms, within atomic spheres, in second variation, and positive where parallel to the atom's spin.", "The finest k-mesh has 512 points, with 54 empty bands and a smearing of 0.1 eV.", "The remaining notes are on the crystal's structure and ground state.", "r²SCAN puts the magnetic metals Cr, Fe and Co too low in energy beside many of their compounds, so one that has been made can seem unstable, most of all where that element is among its competing phases.", "The magnetic orders were compared without spin–orbit coupling, which is strong on W, and can change which is lowest.", "r²SCAN can give a metal moments that are too large, or that the real one lacks, and can choose the wrong order."], "structure": {"cell": {"a": 6.716}, "sites": [["W", "4a", 0, 0, 0], ["Mn", "4c", 0.25, 0.25, 0.25], ["Fe", "16e", 0.6248, 0.6248, 0.6248]], "relaxed_in": "r²SCAN", "starting_structure": "a calculated one from the Alexandria database"}, "values": {"anisotropy_constant_MJ_per_m3": null, "spin_magnetisation_T": 1.86, "orbital_moments_μB": {"spins along a": {"W": -0.006, "Mn": 0.004, "Fe": 0.05}}}, "ground_state": {"method": "r²SCAN", "program": "dft", "energy_above_hull_meV_per_atom": 81, "magnetic_order": "ferrimagnetic"}, "notes_on_the_results": {"notes": ["Spin–orbit coupling is added to the collinear state by second variation. In r²SCAN the spin moments within atomic spheres are W −0.85, Mn 3.58, Fe 2.51 μB.", "The crystal and its order are cubic, so to second order in the coupling no direction is favoured. The fourth-order constant that is left isn't calculated. In a metal it is usually some hundredths of a MJ/m³, but can be much more where an atom has a large orbital moment."]}, "run_times": {"this_property": ["r²SCAN single point with force-theorem magnetic anisotropy (6 atoms, 8×8×8 k-mesh, spin-polarised): 73 s on 4 vCPUs (Intel Xeon)."]}}